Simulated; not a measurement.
{"fragment": "cyclo[CH(SiI2)CHCHCHCH]", "formula": "SiC5H5I2", "face": "hexagonal MoSi₂(10-11)", "about": "Part of a network of reactions for the thermal atomic layer deposition of MoSi2 on itself. The slab was cut from the crystal at rev-vdW-DF2's lattice (a = 4.612, c = 6.600 Å), and is 6.8 Å thick, with its lowest 45% of atoms held and Si outermost. In rev-vdW-DF2 it had the lowest surface energy, by only 0.7%, of 24 endings of 6 low-index faces that aren't polar, each in its smallest cell, at chemical potentials midway between those of the film's equilibria with its two neighbouring solids. In rev-vdW-DF2's tests of this slab with Cl, CO and an adatom, a finer k-mesh than the energies' moved an energy of adsorption by up to 0.02 eV (1.5%), a wider cell (where the site was the same) by 0.02 eV (1.3%), and more held layers by 0.03 eV (2.0%), where the percentages are of those energies' mean size. The solid MoSi2 of a cycle's reactions is the usual form, against which this one's static energy is +0.028 eV an atom in rev-vdW-DF2. The film is taken to be this form of the crystal, though it may grow in another, or be amorphous.", "method": "Plane-wave PAW DFT. rev-vdW-DF2 made the structures and vibrations, from starts that learned potentials proposed, and r²SCAN+rVV10, optB88-vdW and RPBE are single points on those structures. optB88-vdW is close kin to rev-vdW-DF2, so their agreement shows little, and RPBE has no dispersion, so it binds large fragments too weakly. A star marks what is adsorbed. Each fragment is alone in its cell on a clean face, where a film that grows is crowded and rough. Energies are electronic, with no zero-point energy unless they say so. The slab is Mo18Si42, with its lowest 27 atoms held, in a cell of 1.07 nm² by 25 Å, with a dipole correction. Its k-mesh is 2×2 shifted for structures and 3×3 for energies, which are extrapolated from a Gaussian smearing of 0.2 eV. Each energy had a search for lower electronic states. rev-vdW-DF2's also tested for a magnet, and the other methods have spin only where it found one. Free molecules and solids were relaxed in rev-vdW-DF2 too, in cells and meshes of their own, and each method has one cutoff for them and the slab. Atoms count as bonded within 1.22 times the sum of their covalent radii plus 0.1 Å, and hollows of different stacking aren't told apart. Wavenumbers are with the slab held still, so by the reduced mass the stretch of a bond to one of its atoms is too low, by up to about half where that atom is much the lighter.", "search": "The learned potential PET-MAD relaxed 112 starts, which were made by docking it at random sites. It then tried 96 changes to the lowest. Another learned potential relaxed 144 more starts. DFT relaxed 6 of the proposed structures.", "known_errors": ["Against 9 binding energies of H, O and small molecules on Ru, Rh and Ir, derived from measurements, the mean absolute error was 0.33 eV (29% of the mean size) in rev-vdW-DF2, 0.49 (43%) in r²SCAN+rVV10, 0.33 (29%) in optB88-vdW and 0.29 (25%) in RPBE. In rev-vdW-DF2, all of them were too strong. RPBE's error is mostly that of NH₃ and two alkanes, which it binds too weakly or not at all. In rev-vdW-DF2, 7 differences between them of over 0.2 eV (0.61 on average) were 25% off, and 100% had the right sign. So rev-vdW-DF2 missed our pass mark (0.2 eV and 25%, with differences under 50% off and 85% right in sign). Trends between faces are barely tested. No measured case had a halogen, a precursor or a large ligand, or was on Mo or a compound.", "A random 75 early fragments were searched again, about three times as hard and from another seed. In rev-vdW-DF2 that found a state over 0.1 eV lower (3% of a mean formation energy) in 6 of them, by at most 0.8 eV. The larger ones among them had had about 50 to 65 starts on PET-MAD, where later ones have 112."], "first_starts_that_became_something_else_on_PET-MAD": {"cyclo[CH(SiI)CHCHCHCH]* + I*": 14, "(Cp)* + SiI2*": 4, "cyclo[CH(Si)CHCHCHCH]* + 2 I*": 3, "[I][Si]1([I])[CH]2[CH][CH][CH][CH]21*": 2, "others": 3}, "formation_energy_eV": {"reaction": "2 HI(g) + SiH4(g) + 5 CH4(g) → cyclo[CH(SiI2)CHCHCHCH]* + 10.5 H2(g)", "rev-vdW-DF2": 2.61, "r²SCAN+rVV10": 3.12, "optB88-vdW": 2.62, "RPBE": 5.47, "range": "2.86 eV, 83% of their mean size (0.51 eV without RPBE)", "signs": "agree"}, "in_rev-vdW-DF2": {"bonded": "Si to 1 Mo and 2 Si; C to 1 Si (×2)", "bonds_to_the_slab_Å": {"Si2–Mo(s)": [2.6], "Si2–Si(s)": [2.68, 2.83], "C6–Si(s)": [2.0], "C12–Si(s)": [1.93]}, "own_bonds_Å": {"I1–Si2": 2.6, "Si2–I3": 2.59, "Si2–C4": 1.94, "C4–C6": 1.54, "C6–C8": 1.49, "C8–C10": 1.36, "C4–C12": 1.55, "C10–C12": 1.5}, "bader_charge_e": -1.32, "bader_charges_e": {"I1": -0.41, "Si2": 1.18, "I3": -0.46, "C4": -0.58, "C6": -0.53, "C8": -0.05, "C10": -0.1, "C12": -0.59}, "work_function_eV": {"clean": 5.07, "with_it": 4.86}, "d_band_centre_of_the_bonded_atoms_when_clean_eV": -0.1, "largest_move_of_a_slab_atom_Å": 0.85, "poses_and_their_eV_above_it_on_the_structures_mesh": [["Si to 1 Mo and 2 Si; C to 1 Si (×2)", 0.0], ["Si to 1 Si; C to 1 Si (×2)", 0.18], ["Si to 1 Mo and 1 Si; I to 1 Si; C to 1 Si (×2); C to 1 Mo (×2)", 0.28]], "structure_Å": "I1 0.00 0.00 2.34; Si2 -0.25 2.40 1.37; I3 -1.90 3.41 3.09; C4 1.29 3.29 2.14; H5 1.33 3.09 3.22; C6 2.62 2.92 1.46; H7 3.16 2.09 1.95; C8 3.38 4.21 1.49; H9 4.46 4.26 1.43; C10 2.56 5.28 1.67; H11 2.87 6.32 1.79; C12 1.15 4.81 1.87; H13 0.58 5.35 2.64; Mo(s) -0.15 2.93 -1.17; Si(s) 0.16 4.94 0.21; Si(s) -2.39 1.58 -0.01; Si(s) 2.30 2.33 -0.43"}, "doubts": ["Some of these results are doubtful; see the notes after them."], "notes_on_the_results": {"doubts": ["It moves an atom of the slab by 0.85 Å, so it doesn't simply lie on the face as that was cut.", "In DFT 3 of its 6 starts didn't stay whole, and the lowest of those became cyclo[CH(SiI)CHCHCHCH]* + I*, so this minimum may be a high and short-lived one, whose energy is no guide to how strongly the face binds it."]}, "run_times": ["a search for a fragment's poses with the learned potential PET-MAD (73 atoms): 889 s on 16 vCPUs (Intel Xeon).", "relaxations with a learned potential, and not DFT (73 atoms): 11 s on one shared H100.", "rev-vdW-DF2 relaxation of a slab, 7 runs (60 to 73 atoms): 35 to 225 s each on 16 vCPUs (AMD EPYC, Intel Xeon).", "rev-vdW-DF2 single point on a slab, with a search for lower electronic states, 3 runs (60 to 73 atoms): 21 to 220 s each on 16 vCPUs (AMD EPYC, Intel Xeon).", "r²SCAN+rVV10 single point on a slab, with a search for lower electronic states, 2 runs (60 to 73 atoms): 94 to 111 s each on 16 vCPUs (AMD EPYC, Intel Xeon).", "optB88-vdW single point on a slab, with a search for lower electronic states, 2 runs (60 to 73 atoms): 33 to 38 s each on 16 vCPUs (Intel Xeon).", "RPBE single point on a slab, with a search for lower electronic states, 2 runs (60 to 73 atoms): 33 to 61 s each on 16 vCPUs (Intel Xeon).", "rev-vdW-DF2 force constants of an adsorbate by finite differences in the DFT code, 3 runs (73 atoms): 221 to 343 s each on 16 vCPUs (AMD EPYC, Intel Xeon)."]}